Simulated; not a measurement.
{"material": "amorphous SiO₂/largely crystalline HfO₂ with an oxide layer of 75% Ac and 25% Eu", "family": "dipole layers between amorphous silica and largely crystalline hafnia", "design": {"dopant": "Eu", "codopant": "Ac", "share": 75}, "added_cations_1e14_per_cm2": {"Ac": 5.44, "Eu": 1.81}, "method": "Learned potentials made this structure. NEP89 quenched the two films, and PET-MAD relaxed them, and then, with every mass set to 25 u, melted the middle of the stack at 5000 K, held it at 3200 K for 4.5 ps, cooled it to 1400 K in 9 ps and then to 100 K, and relaxed it. r²SCAN in VASP at 420 eV (PAW, Γ point, dipole correction) then relaxed it for up to 12 steps, towards 0.12 eV/Å. Atoms tagged 0 stayed where the potentials put them, and those tagged 2 moved as one body. A threshold shift is the vacuum step of a blank, which is the same stack with a layer of HfO₂, less this stack's. The learned potential is poor for open 4f shells, so it melted Y in place of Eu, and only the DFT relaxation tells the two apart. There Eu is trivalent, with its 4f electrons held in the core, so their levels are left out of the gap. Our DFT code has no PAW file of Eu, Gd or Yb with 4f in the core, so VASP calculated these cells. The undoped ones are our DFT code's.", "check_against_measurements": "This method missed its check: for six elements, differences between mean shifts were 0.32 V off, where 0.25 was allowed and predicting no change gives 0.44. That supports a large change's direction, and not its size. The other quantities are unchecked. No measured shift was compared for Ac. No measured shift was compared for Eu.", "limits": "There is no silicon channel, gate metal or fixed charge, and the layer was put at the interface by hand. The potentials have no explicit long-range electrostatics. PET-MAD's energies favour large dipoles more than r²SCAN's do, so it probably exaggerates differences between layers. The slab's free faces can set its gap. The melt's height is fixed by an assumed volume for each oxide, which the added thickness mostly repeats.", "note": "This is one small glass. Its step scatters from glass to glass by 0.6 to 1.2 V, depending on the layer, so only the mean of many is a prediction. A state's shares are of its weight inside VASP's PAW spheres, and another division would give other shares.", "zero_of_the_shifts": "The blank only adds HfO₂ to HfO₂, which should shift nothing, yet its vacuum step lies 0.26 ± 0.05 V from that of the stack with no layer, for an unknown cause. So the zero of these shifts is unsure by about that much, and those from the blank were mostly more negative than the measured ones.", "threshold_shift_of_all_cells_V": {"mean": -0.591, "standard_error": 0.068, "cells": 127, "mean_from_the_stack_with_no_layer": -0.326}, "r2SCAN": {"vacuum_step_hafnia_less_silica_eV": -0.795, "slab_gap_eV": 4.308, "highest_filled_state_shares": {"O": 0.92, "Si": 0.0, "Hf": 0.06, "Ac": 0.03, "Eu": 0.0}, "lowest_empty_state_shares": {"O": 0.18, "Si": 0.0, "Hf": 0.73, "Ac": 0.05, "Eu": 0.04}, "threshold_shift_V": -0.588, "largest_force_left_eV_per_angstrom": 0.074, "dopants": {"Ac": {"effective_coordination_number": 5.98, "oxygen_bond_angstrom": 2.541, "share_of_its_oxygens_on_Si": 0.33, "share_of_its_oxygens_on_Hf": 0.63}, "Eu": {"effective_coordination_number": 5.39, "oxygen_bond_angstrom": 2.302, "share_of_its_oxygens_on_Si": 0.42, "share_of_its_oxygens_on_Hf": 0.67}}, "Si_O_Si_bridges": 43, "oxygens_on_one_Si": 10, "O_O_bonds": 0}, "structure_from_the_learned_potentials": {"cell_angstrom": [10.5, 10.5, 30.0], "elements": "O O O O O O O O Si O Si O O O Si O Si O O Si O Si O O Si Si Si O O O Si O O O Si O Si O O O Si O O O O O O O O Si Si Si Si O Si O O O O Si O O Si O Si O Si O O O Si Si Hf O O Hf Hf O O O O Hf O O O O O Hf O Hf O O O O Hf O O Hf O Hf O Hf O O O O O O Hf O O O O Hf Hf Hf O Hf O O Hf O O O Hf O Hf O O O Hf Hf O O Hf O Hf O O O Hf O Hf O Ac Eu O O O Ac O O Ac Eu O O O O Ac O Ac Ac O O", "tags": "00101010110110110010100000011110010101010110100010100010111100111010101121212222121221211112112121121212221122221211212211212212212211211112121111111111111111111111", "positions_angstrom": [[5.346, 7.885, 5.662], [6.791, 5.822, 6.063], [4.957, 5.39, 11.415], [0.037, 2.566, 6.878], [7.41, 5.153, 10.191], [3.437, 4.273, 8.297], [5.319, 3.2, 14.06], [1.665, 0.792, 5.91], [3.498, 9.093, 11.457], [5.876, 0.502, 10.129], [1.586, 2.216, 6.672], [6.473, 3.039, 11.11], [2.453, 10.347, 11.432], [2.336, 8.826, 7.408], [7.128, 10.189, 9.49], [1.94, 2.956, 10.371], [7.77, 0.373, 6.511], [4.191, 5.452, 6.038], [4.379, 2.49, 9.61], [1.474, 7.513, 7.885], [3.092, 3.619, 12.806], [8.383, 5.905, 6.332], [7.542, 0.557, 8.106], [5.347, 9.317, 7.858], [9.937, 8.491, 6.122], [5.214, 8.133, 8.973], [2.143, 9.734, 6.047], [1.684, 5.232, 11.408], [5.015, 5.767, 14.64], [4.104, 8.375, 10.143], [4.121, 2.428, 13.309], [5.153, 6.782, 8.058], [8.458, 3.424, 8.197], [3.424, 1.175, 14.11], [2.932, 2.97, 9.112], [4.428, 9.256, 12.766], [5.375, 6.476, 6.461], [6.994, 4.862, 12.886], [8.534, 5.994, 7.957], [2.287, 8.061, 12.01], [9.028, 3.075, 6.699], [0.994, 9.563, 13.825], [10.01, 4.953, 9.807], [8.937, 9.77, 6.212], [10.148, 6.737, 11.743], [9.098, 7.178, 5.585], [3.725, 9.862, 5.606], [1.899, 6.135, 7.105], [8.266, 10.341, 10.605], [8.52, 4.809, 9.068], [6.129, 4.608, 14.31], [2.922, 4.879, 6.866], [5.168, 9.394, 6.23], [10.449, 7.977, 7.576], [8.934, 10.096, 12.06], [0.84, 8.941, 5.343], [6.688, 8.576, 9.606], [0.611, 2.976, 12.686], [10.425, 9.666, 11.482], [1.741, 3.627, 11.812], [6.382, 10.398, 5.797], [2.355, 1.893, 8.058], [1.288, 9.472, 12.256], [4.608, 1.595, 12.04], [5.387, 1.91, 10.675], [8.192, 1.866, 6.003], [4.359, 10.23, 14.141], [2.261, 3.598, 6.074], [1.321, 7.024, 9.471], [8.988, 4.465, 5.848], [0.46, 6.086, 10.544], [6.364, 4.672, 11.327], [3.971, 2.393, 24.232], [8.463, 8.119, 15.904], [2.682, 4.146, 24.602], [2.78, 9.185, 20.604], [1.306, 4.145, 23.132], [0.184, 9.395, 22.835], [7.963, 5.888, 22.641], [7.958, 9.39, 22.641], [6.597, 4.025, 20.921], [3.968, 9.393, 24.232], [7.021, 7.757, 20.897], [5.437, 5.894, 22.834], [5.122, 7.643, 24.653], [9.311, 0.803, 20.121], [2.71, 9.393, 22.649], [5.02, 5.926, 16.782], [10.11, 4.79, 15.213], [2.36, 2.878, 18.057], [5.018, 4.057, 17.374], [7.928, 7.642, 24.593], [10.26, 10.001, 17.062], [2.187, 3.249, 16.071], [1.305, 7.646, 23.134], [1.406, 7.792, 21.059], [2.677, 0.643, 24.604], [9.583, 7.966, 17.511], [8.868, 6.314, 18.426], [3.974, 5.893, 24.23], [9.773, 8.848, 19.45], [6.557, 4.145, 23.127], [4.481, 9.782, 19.452], [10.368, 7.646, 24.657], [5.124, 4.144, 24.654], [2.68, 7.646, 24.605], [1.862, 6.142, 14.231], [4.32, 2.07, 19.153], [9.216, 9.393, 24.225], [2.714, 5.897, 22.648], [0.186, 2.396, 22.836], [5.432, 9.396, 22.837], [3.18, 4.3, 19.476], [9.218, 2.394, 24.225], [8.17, 2.434, 20.568], [3.745, 9.682, 17.316], [5.12, 0.645, 24.656], [5.848, 0.784, 18.968], [7.926, 0.646, 24.59], [10.367, 0.644, 24.654], [1.478, 5.21, 15.944], [7.076, 9.465, 18.909], [7.929, 4.147, 24.602], [6.806, 0.663, 20.943], [6.55, 0.645, 23.124], [7.96, 2.402, 22.642], [8.234, 9.567, 20.53], [0.189, 5.896, 22.841], [10.371, 4.143, 24.656], [1.553, 0.3, 20.709], [1.303, 0.645, 23.132], [9.218, 5.892, 24.228], [7.074, 2.461, 18.826], [2.069, 9.044, 18.624], [6.552, 7.645, 23.124], [4.994, 7.91, 17.42], [5.144, 3.912, 19.335], [7.216, 4.518, 15.465], [2.559, 0.832, 17.375], [2.712, 2.391, 22.65], [5.603, 7.911, 19.369], [5.434, 2.396, 22.836], [0.5, 0.099, 18.949], [5.999, 5.915, 18.878], [8.986, 3.237, 13.559], [3.389, 6.127, 12.806], [8.872, 0.944, 12.971], [3.125, 6.012, 16.978], [9.231, 3.968, 20.024], [7.843, 10.361, 15.303], [0.56, 7.008, 16.685], [3.933, 7.426, 20.244], [1.072, 0.994, 15.436], [7.973, 5.756, 20.332], [9.28, 1.995, 15.577], [8.444, 8.986, 13.139], [0.545, 2.032, 18.327], [3.579, 9.443, 15.319], [1.876, 6.308, 19.265], [5.439, 0.245, 17.127], [9.11, 3.859, 17.37], [9.988, 7.254, 14.04], [5.847, 0.192, 14.33], [0.957, 4.523, 17.904]]}, "structure_after_r2SCAN": {"cell_angstrom": [10.5, 10.5, 30.0], "elements": "O O O O O O O O Si O Si O O O Si O Si O O Si O Si O O Si Si Si O O O Si O O O Si O Si O O O Si O O O O O O O O Si Si Si Si O Si O O O O Si O O Si O Si O Si O O O Si Si Hf O O Hf Hf O O O O Hf O O O O O Hf O Hf O O O O Hf O O Hf O Hf O Hf O O O O O O Hf O O O O Hf Hf Hf O Hf O O Hf O O O Hf O Hf O O O Hf Hf O O Hf O Hf O O O Hf O Hf O Ac Eu O O O Ac O O Ac Eu O O O O Ac O Ac Ac O O", "tags": "00101010110110110010100000011110010101010110100010100010111100111010101121212222121221211112112121121212221122221211212211212212212211211112121111111111111111111111", "positions_angstrom": [[5.346, 7.885, 5.662], [6.791, 5.822, 6.063], [4.919, 5.254, 11.28], [0.037, 2.566, 6.878], [7.394, 5.146, 10.15], [3.437, 4.273, 8.297], [5.314, 3.176, 14.005], [1.665, 0.792, 5.91], [3.447, 9.102, 11.391], [5.801, 0.449, 10.046], [1.586, 2.216, 6.672], [6.526, 2.962, 11.007], [2.412, 10.357, 11.371], [2.336, 8.826, 7.408], [7.106, 10.175, 9.482], [1.942, 2.948, 10.357], [7.77, 0.373, 6.511], [4.191, 5.452, 6.038], [4.384, 2.48, 9.567], [1.474, 7.513, 7.885], [3.084, 3.59, 12.772], [8.383, 5.905, 6.332], [7.542, 0.557, 8.106], [5.347, 9.317, 7.858], [9.937, 8.491, 6.122], [5.214, 8.133, 8.973], [2.143, 9.734, 6.047], [1.677, 5.223, 11.358], [5.051, 5.77, 14.536], [4.09, 8.366, 10.108], [4.11, 2.4, 13.266], [5.153, 6.782, 8.058], [8.458, 3.424, 8.197], [3.415, 1.125, 14.032], [2.932, 2.97, 9.112], [4.367, 9.183, 12.711], [5.375, 6.476, 6.461], [6.973, 4.808, 12.789], [8.534, 5.994, 7.957], [2.22, 8.061, 11.884], [9.028, 3.075, 6.699], [0.956, 9.498, 13.725], [10.022, 4.932, 9.769], [8.937, 9.77, 6.212], [10.135, 6.779, 11.641], [9.098, 7.178, 5.585], [3.725, 9.862, 5.606], [1.899, 6.135, 7.105], [8.19, 10.38, 10.629], [8.52, 4.809, 9.068], [6.132, 4.582, 14.223], [2.922, 4.879, 6.866], [5.168, 9.394, 6.23], [10.449, 7.977, 7.576], [8.905, 10.025, 12.042], [0.84, 8.941, 5.343], [6.696, 8.551, 9.587], [0.577, 2.975, 12.63], [10.375, 9.661, 11.37], [1.734, 3.629, 11.798], [6.382, 10.398, 5.797], [2.355, 1.893, 8.058], [1.227, 9.448, 12.154], [4.614, 1.584, 11.989], [5.383, 1.87, 10.62], [8.192, 1.866, 6.003], [4.342, 10.184, 14.074], [2.261, 3.598, 6.074], [1.344, 7.008, 9.445], [8.988, 4.465, 5.848], [0.471, 6.072, 10.508], [6.349, 4.588, 11.247], [4.04, 2.314, 24.074], [8.516, 7.99, 15.868], [2.75, 4.067, 24.444], [2.818, 9.1, 20.458], [1.374, 4.066, 22.974], [0.252, 9.317, 22.678], [8.032, 5.81, 22.484], [8.026, 9.311, 22.483], [6.642, 3.926, 20.782], [4.036, 9.314, 24.075], [7.035, 7.718, 20.774], [5.505, 5.815, 22.676], [5.19, 7.564, 24.495], [9.341, 0.719, 19.972], [2.778, 9.315, 22.492], [5.089, 5.876, 16.678], [10.189, 4.652, 15.135], [2.391, 2.777, 17.946], [5.114, 4.005, 17.236], [7.996, 7.563, 24.436], [10.32, 9.897, 16.969], [2.302, 3.139, 15.974], [1.373, 7.567, 22.976], [1.453, 7.719, 20.937], [2.745, 0.565, 24.446], [9.706, 7.884, 17.396], [9.056, 6.215, 18.306], [4.042, 5.814, 24.072], [9.808, 8.771, 19.34], [6.625, 4.066, 22.969], [4.509, 9.723, 19.34], [10.437, 7.567, 24.499], [5.192, 4.065, 24.497], [2.748, 7.567, 24.447], [1.882, 6.038, 14.121], [4.365, 1.995, 18.993], [9.285, 9.314, 24.067], [2.782, 5.818, 22.491], [0.254, 2.317, 22.678], [5.501, 9.317, 22.679], [3.26, 4.212, 19.328], [9.286, 2.316, 24.068], [8.191, 2.336, 20.423], [3.736, 9.591, 17.22], [5.188, 0.566, 24.499], [5.868, 0.696, 18.823], [7.995, 0.567, 24.432], [10.435, 0.566, 24.496], [1.554, 5.088, 15.835], [7.099, 9.395, 18.765], [7.998, 4.068, 24.445], [6.847, 0.583, 20.805], [6.618, 0.566, 22.967], [8.028, 2.324, 22.484], [8.268, 9.494, 20.37], [0.257, 5.818, 22.683], [10.439, 4.064, 24.498], [1.602, 0.224, 20.566], [1.371, 0.566, 22.974], [9.286, 5.814, 24.07], [7.091, 2.363, 18.693], [2.108, 8.903, 18.511], [6.62, 7.566, 22.966], [4.993, 7.851, 17.315], [5.201, 3.82, 19.175], [7.23, 4.514, 15.366], [2.519, 0.708, 17.366], [2.78, 2.312, 22.492], [5.63, 7.849, 19.244], [5.502, 2.317, 22.678], [0.54, 0.044, 18.815], [6.061, 5.869, 18.745], [8.938, 3.151, 13.531], [3.457, 6.206, 12.733], [8.909, 0.834, 13.002], [3.2, 5.902, 16.841], [9.294, 3.833, 19.94], [7.834, 10.257, 15.259], [0.647, 6.913, 16.534], [3.99, 7.374, 20.146], [1.05, 0.927, 15.342], [8.043, 5.69, 20.175], [9.218, 1.897, 15.564], [8.421, 8.87, 13.063], [0.543, 1.957, 18.177], [3.544, 9.392, 15.24], [1.914, 6.222, 19.118], [5.417, 0.161, 17.004], [9.164, 3.75, 17.272], [10.0, 7.138, 13.989], [5.837, 0.129, 14.218], [1.041, 4.411, 17.763]]}, "run_times": ["melt and quench of 2 cells with the learned potential PET-MAD, 64 runs (164 atoms): 3,180 to 7,196 s each on 4 vCPUs (AMD EPYC).", "r²SCAN relaxation in VASP, 128 runs (164 atoms): 1,221 to 12,076 s each on 16 vCPUs (AMD EPYC, Intel Xeon).", "HSE06 single point in VASP, 4 runs (164 atoms): 1,514 to 2,201 s each on 16 vCPUs (AMD EPYC)."]}